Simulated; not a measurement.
{"formula": "CaPt3As", "space_group": "I4mm", "property": "electric field gradients and quadrupole couplings", "method": {"name": "r²SCAN", "program": "dft", "known_error": "In our tests on 74 crystals, 83 quadrupole couplings of various elements lay typically 10% from the measured ones, and within 25% four times in five, though small ones can be far off."}, "notes": ["The gradients are for atoms at rest. Vzz is the tensor's principal value of largest size. A coupling is the size of eQVzz/h, for the isotope's tabulated quadrupole moment Q (Stone, IAEA, INDC(NDS)-0833, 2021). A site's number counts its element's sites in the structure's order.", "Spin–orbit coupling is left out, which can move the gradients at and beside Pt. In our tests it moved some heavy elements' by next to nothing, and Bi's in Bi₂Se₃ by over half."], "caution": "Some of these results are doubtful; see the notes after them.", "structure": {"cell": {"a": 4.052, "c": 11.202}, "sites": [["Ca", "2a", 0, 0, 0], ["Pt", "2a", 0, 0, 0.4211], ["Pt", "4b", 0, 0.5, 0.2538], ["As", "2a", 0, 0, 0.6286]], "relaxed_in": "r²SCAN", "starting_structure": "a calculated one from the Alexandria database"}, "values": {"sites": {"Ca": {"Vzz_1e21_V_per_m2": 1.54, "asymmetry": 0.0, "isotope": "43Ca", "quadrupole_coupling_size_MHz": 1.52, "highest_NQR_line_MHz": 0.325}, "Pt1": {"Vzz_1e21_V_per_m2": null}, "Pt2": {"Vzz_1e21_V_per_m2": null}, "As": {"Vzz_1e21_V_per_m2": -6.8, "asymmetry": 0.0, "Vzz_axis": "along c (towards a neighbouring Pt)", "isotope": "75As", "quadrupole_coupling_size_MHz": 51.1, "highest_NQR_line_MHz": 25.6}}}, "ground_state": {"method": "r²SCAN", "program": "dft", "energy_above_hull_meV_per_atom": 37, "magnetic_order": "none"}, "notes_on_the_results": {"notes": ["In 10²¹ V/m², Vzz comes out as −9.76 (asymmetry 0.00) at Pt1 and −6.06 (asymmetry 0.13) at Pt2. That isn't given as a value, since it's what is left of large parts that cancel, on which our codes have disagreed.", "By Löwdin's projections, As's p orbital along the axis of Vzz holds 1.20 electrons, and the two across it 1.18 each on average. These counts move charge from anions to cations, so they compare only between sites with like neighbours, and to about 0.03 electron. In our tests an imbalance of under 0.2 electron followed the gradient poorly.", "At Ca, a coarser mesh of k-points may change the gradient by up to a quarter, or by 0.04 × 10²¹ V/m² where it is small."]}, "run_times": {"this_property": ["r²SCAN single point with electric field gradients, 2 runs (5 atoms): 56 s (2,048 k-points) and 62 s (4,000 k-points) on 4 vCPUs (Intel Xeon).", "r²SCAN single point (5 atoms, 864 k-points): 39 s on 4 vCPUs (Intel Xeon).", "Together these used 10 vCPU-minutes."]}}